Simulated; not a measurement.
{"formula": "CrSi4P4", "space_group": "P1", "property": "electric field gradients and quadrupole couplings", "method": {"name": "r²SCAN", "program": "dft", "known_error": "In our tests on 74 crystals, none a known magnet or with a U, 83 quadrupole couplings lay typically 10% from the measured ones, but small ones can be far off, and in four salts with nearly degenerate d orbitals Fe's Mössbauer splittings were mostly 1.6 to 3 times too large."}, "notes": ["The gradients are for atoms at rest. Vzz is the tensor's principal value of largest size. A coupling is the size of eQVzz/h, for the isotope's tabulated quadrupole moment Q (Stone, IAEA, INDC(NDS)-0833, 2021). A site's number counts its element's sites in the structure's order.", "The gradients are those of the magnetic state, whose order, uneven filling of the orbitals or slight distortion can give a site a gradient or an asymmetry that the structure's symmetry forbids. Where it makes a site's atoms differ, the largest is given. An NQR line leaves out the hyperfine field of that order, which would split it.", "The remaining notes are on the crystal's structure and ground state.", "r²SCAN puts the magnetic metals Cr, Fe and Co too low in energy beside many of their compounds, so one that has been made can seem unstable, most of all where that element is among its competing phases.", "r²SCAN can give a metal moments that are too large, or that the real one lacks, and can choose the wrong order."], "caution": "Some of these results are doubtful; see the notes after them.", "structure": {"cell": {"a": 4.979, "b": 5.683, "c": 6.216, "alpha": 85.81, "beta": 68.34, "gamma": 70.72}, "sites": [["Cr", "1a", 0, 0, 0], ["Si", "1a", 0.2335, 0.3336, 0.4299], ["Si", "1a", 0.3561, 0.5819, 0.8767], ["Si", "1a", 0.6684, 0.7612, 0.2238], ["Si", "1a", 0.8401, 0.9582, 0.6859], ["P", "1a", 0.159, 0.0053, 0.3179], ["P", "1a", 0.3406, 0.2183, 0.7534], ["P", "1a", 0.6152, 0.4017, 0.121], ["P", "1a", 0.7629, 0.6302, 0.5607]], "relaxed_in": "r²SCAN", "starting_structure": "a calculated one from the Alexandria database"}, "values": {"sites": {"Cr": {"Vzz_1e21_V_per_m2": 1.33, "asymmetry": 0.48, "Vzz_axis": "at 78° to its shortest bond (to P)", "isotope": "53Cr", "quadrupole_coupling_size_MHz": 4.84, "highest_NQR_line_MHz": 2.51}, "Si1": {"Vzz_1e21_V_per_m2": 1.35, "asymmetry": 0.28}, "Si2": {"Vzz_1e21_V_per_m2": -5.45, "asymmetry": 0.34}, "Si3": {"Vzz_1e21_V_per_m2": -4.96, "asymmetry": 0.25}, "Si4": {"Vzz_1e21_V_per_m2": -5.18, "asymmetry": 0.15}, "P1": {"Vzz_1e21_V_per_m2": -3.93, "asymmetry": 0.23}, "P2": {"Vzz_1e21_V_per_m2": -4.31, "asymmetry": 0.31}, "P3": {"Vzz_1e21_V_per_m2": -4.51, "asymmetry": 0.61}, "P4": {"Vzz_1e21_V_per_m2": 2.05, "asymmetry": 0.81}}}, "ground_state": {"method": "r²SCAN", "program": "dft", "energy_above_hull_meV_per_atom": 36, "magnetic_order": "ferromagnetic"}, "notes_on_the_results": {"notes": ["By Löwdin's projections, Cr's d orbitals hold 5.19 electrons, and dxy + dx²−y² − (dxz + dyz)/2 − dz² is +0.06, with z along the axis of Vzz. These counts move charge from anions to cations, so they compare only between sites with like neighbours, and to about 0.03 electron. A positive imbalance makes Vzz more positive, but uneven p orbitals, which aren't counted, often outweigh it.", "At Si1, Si2, Si3, Si4, P1, P2, P3 and P4, a coarser mesh of k-points may change the gradient by up to a quarter, or by 0.04 × 10²¹ V/m² where it is small.", "Where the asymmetry is near 1, Vzz's sign and axis say little."]}, "run_times": {"this_property": ["r²SCAN single point with electric field gradients, 2 runs (9 atoms, spin-polarised): 1.8 min (1,300 k-points) and 3.7 min (2,873 k-points) on 16 vCPUs (AMD EPYC).", "r²SCAN single point (9 atoms, 640 k-points, spin-polarised): 72 s on 16 vCPUs (AMD EPYC).", "Together these used 1.8 vCPU-hours."]}}